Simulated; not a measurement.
{"formula": "K2GeAs2", "space_group": "Ibam", "property": "band gap", "method": {"name": "HSE06, without phonons or spin–orbit coupling, but for the values that name the coupling", "program": "dft", "known_error": "In our tests on 150 semiconductors to which it gave 1 to 4 eV, HSE06 missed the measured gap by 0.3 eV on average, and was up to about 1 eV too narrow in ionic ones."}, "notes": ["HSE06's band edges were sought on its k-mesh, at points where the ground state's bands lie at or near their edges, and where its own levels pointed to a narrower gap. So a place that symmetry doesn't fix is usually taken from those bands, and is only rough.", "Coordinates of k are in the reciprocal axes of the conventional cell."], "values": {"band_gap_eV": 1.57, "gap_type": "indirect", "valence_top_at": "zone-boundary point k = (0, 1, 0)", "conduction_bottom_at": "near k = (0, 1, 0.32)", "least_direct_gap_eV": 1.69, "least_direct_gap_at": "zone-boundary point k = (0, 1, 0)", "band_gap_with_spin_orbit_eV": 1.57}, "structure": {"cell": {"a": 6.957, "b": 13.291, "c": 6.528}, "sites": [["K", "8j", 0.1662, 0.3575, 0], ["Ge", "4a", 0, 0, 0.25], ["As", "8j", 0.1736, 0.1039, 0]], "relaxed_in": "r²SCAN+rVV10", "starting_structure": "a measured one from the Crystallography Open Database"}, "ground_state": {"method": "r²SCAN+rVV10", "program": "dft", "energy_above_hull_meV_per_atom": 0, "band_gap_eV": 1.09, "magnetic_order": "none"}, "notes_on_the_results": {"notes": ["Spin–orbit coupling doesn't change the gap in r²SCAN on this structure, and so is taken not to change HSE06's."]}, "run_times": {"this_property": ["HSE06 single point with band energies (10 atoms, 48 k-points, bands at 4 k-points): 34 s on 16 vCPUs (AMD EPYC).", "r²SCAN single point, 2 runs (10 atoms): 6 s (32 k-points) and 16 s (128 k-points) on 4 vCPUs (AMD EPYC).", "r²SCAN single point with band energies, 3 runs (10 atoms, 32 k-points): from 12 s (bands at 17 k-points) to 22 s (bands at 61 k-points) on 4 vCPUs (AMD EPYC), summing to 46 s.", "r²SCAN+SOC single point with band energies (10 atoms, 32 k-points, with a search for the band edges over many further k-points): 18 s on 16 vCPUs (AMD EPYC).", "Together these used 18 vCPU-minutes.", "Of these, the runs added for a study of the band edges with spin–orbit coupling (methods run: r²SCAN, r²SCAN+SOC) used 9.3 vCPU-minutes.", "A calculation may also rest on runs that weren't added for it."]}}